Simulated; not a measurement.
{"formula": "Y3Co2Ag", "space_group": "P4/mmm", "property": "Bader charges", "method": {"name": "r²SCAN, with Bader's analysis of the density", "program": "our DFT code", "known_error": "In our tests on over 100 crystals, our DFT code's and VASP's mean charges of an element differed by 0.01 e in the median, and by about 0.3 e at most, in perchlorates, where our DFT code's match a calculation with all the electrons."}, "notes": ["A Bader charge is not an oxidation state: in a salt it's usually smaller, and in an alloy it also counts how the atoms share the space.", "Our own script averages the atoms' charges, and gives any maximum of the density on a bond between two like atoms of a non-metal or metalloid to those atoms.", "Electrons between the atoms, as in an electride, count as an atom's unless the density has a maximum there.", "The remaining notes are on the crystal's structure and ground state.", "r²SCAN can give a metal moments that are too large, or that the real one lacks, and can choose the wrong order."], "values": {"mean_charges_e": {"Y": 1.46, "Co": -1.54, "Ag": -1.3}, "mean_basin_volumes_Å3": {"Y": 16.4, "Co": 24.1, "Ag": 28.4}}, "structure": {"cell": {"a": 3.429, "c": 10.695}, "sites": [["Y", "1a", 0, 0, 0], ["Y", "2g", 0, 0, 0.3123], ["Co", "2h", 0.5, 0.5, 0.1621], ["Ag", "1d", 0.5, 0.5, 0.5]], "relaxed_in": "r²SCAN", "starting_structure": "a calculated one from the Alexandria database"}, "ground_state": {"method": "r²SCAN", "program": "our DFT code", "energy_above_hull_meV_per_atom": 0, "magnetic_order": "antiferromagnetic"}, "run_times": {"this_property": ["Our DFT code, r²SCAN single point with Bader charges (12 atoms, 392 k-points, spin-polarised): 32 s on 16 vCPUs (AMD EPYC)."]}}